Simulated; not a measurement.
{"film": "amorphous In–Ga–Zn oxide (In:Ga:Zn = 1:3:2)", "defect": "one F in place of an O", "series": "F atoms in place of O in amorphous In–Ga–Zn oxide (In:Ga:Zn = 1:3:2), from site to site", "method": "Plane-wave PAW DFT in our DFT code, at the one k-point (¼, ¼, ¼) and at the film's own fixed lattice. r²SCAN found the structures, with the middle of a smooth cutoff at 330 eV in the searches and then at 540 eV. HSE06, DD-PBE0 and HISS are single points at those structures, at 510 eV. DD-PBE0 has 1/ε∞ = 0.294 of exact exchange, by the film's calculated ε∞, and HISS is a double range-separated hybrid. An even number of electrons was relaxed without spin, and then tested for a lower magnetic state in r²SCAN, but not in the hybrids. \"HSE06, relaxed\" is no single point, but has each structure converged again in HSE06. At each charge DFT relaxed starting structures about the site. Where a first round of those gave a form of the wanted sort, with an even number of electrons, a learned potential proposed more. The lowest form of that sort was taken, which needn't be the lowest in the cell. Where hops were searched, it then settled, step by step, into any lower minimum that it reaches with its charge kept, either over less than 0.2 eV or, if that minimum is no hop away, by a way no higher than its lowest hop. The film wasn't annealed about it. At +1 it's the ion F⁻ at the chosen O's site, or within 2.5 Å of it. At −1, r²SCAN searched for a form that traps two further electrons on metals, of which one lies within 4.2 Å of that site or of the ion. Where there is none, or the level (+1/−1) lies over the conduction edge, it's a shallow donor as far as this search shows, and any such trap is at most metastable. Its starts had the ion at or beside its site, so that form and level are for an ion that has had no time to diffuse away. Parting into a neutral vacancy and a distant ion is often lower, and is estimated apart, where both were calculated. That adds the vacancy's formation energy to that of the added ion that is its cell's lowest in r²SCAN, with no interaction or barrier. Charge 0 wasn't searched, since all three traps of one electron that we tested gave it to the band in a larger cell. A formation energy has the Fermi level at the same method's conduction edge, counts F from ½F₂ and O from ½O₂ at rest, and has Kumagai and Oba's correction for a charge's images. A level (q/q′) is the Fermi level at which those charges' lowest forms tie. Unless they say otherwise, levels are counted from the same method's conduction edge in the perfect cell, with its atoms at rest, so a positive one is in the band. The valence edge is that cell's highest filled level, and a level under it means that the holes would rather be in the band. Two charges' forms may lie at different places, and what is calculated from both then includes the energy of that move. The edges are from a 2×2×2 mesh through Γ. Electrons that spread over more than a quarter of the atoms are the band's, and give no value. Atoms' charges and spins, lengths and harmonic wavenumbers are r²SCAN's, the last with all but the defect's own atoms held. A free energy adds the ideal gases, those atoms' modes and an O₂'s spin states, less the chosen O's three modes for each O of the film that those atoms include or replace, and no other change in the film's vibrations or edges. To see whether the glass itself had relaxed, each of r²SCAN's forms was undone and relaxed, which can miss a gain. A form one hop away wasn't, and may include one. It's the end of a hop that was recorded, and others may end lower. In, Ga and Zn count as bonded to O, F or N within 2.65, 2.35 and 2.5 Å, and to Cl within 0.35 more. Two anions are bonded within 2.1 Å, or 2.3 with Cl. A metal's count of O leaves out an added O₂. Its bond to O is broken or made if it passes that length by 0.15 Å on both sides. Coordinates are in Å from the middle of the defect's anions, or from the O that has most of a lone hole, as are a form's distances to the chosen site and to other forms. The film's change leaves out any atom that is added or taken out, with its bonds.", "film's_making": "The film is modelled by 8 cubic, periodic and stoichiometric cells of 168 atoms, with no surface and no hydrogen of their own. A learned potential cooled each from a melt, at 10 K/ps from 1,900 to 700 K, at no pressure. r²SCAN relaxed the cells to zero pressure, though a cube keeps a shear stress of about 1 GPa, and aged them: it put a vacancy (neutral, and +2) or a proton at each O, or a hydride beside each metal atom, relaxed, undid that and relaxed again, and kept any form that was over 0.04 eV lower with no O–O or metal–metal bond. A wider search can still find lower ones. A sputtered or ALD film isn't made so, and its structure may differ.", "known_errors": "At 30 sites of ten such defects in three compositions, r²SCAN's search was repeated with up to twice the starts and other random shakes. Of their 55 forms, 51 kept their energy within 0.05 eV. The other four differed by 0.3 to 0.5 eV (20 to 35% of r²SCAN's mean gap), two each way, so a search can miss a lower form. The two that fell were among the five traps beside F or Cl, so the level (+1/−1) may well be too high, there by 0.15 eV. In cells four times as large, relaxed again in r²SCAN at the lower cutoff and with no new search, 55 formation energies moved by 0.13 eV, and 39 levels by 0.12 (root mean squares; both about 9% of that gap). Those of charged added O, of two holes and of two trapped electrons moved by up to 0.5. At the same structures, 16 r²SCAN levels differed in VASP by 0.04 eV, and 47 formation energies by 0.08 (root mean squares; 3 and 6% of that gap). From each method's conduction edge, 27 two-electron levels of added O, and of N, F or Cl in an O's place, lay on average 0.60 eV higher in r²SCAN than in the RPA with G₀W₀'s edge, and 0.42 higher in HSE06 (20 and 14% of G₀W₀'s gap). DD-PBE0's and HISS's differed from the RPA's by 2 and 4% of it (root mean squares).", "lab_check": "No energy or level of this defect in an amorphous film was compared with a measurement, so those and their trends with composition are unchecked. In crystals, the enthalpies of making ZnF₂ and GaF₃ from their metals' oxides and F₂, with O₂ given off, were compared with measured ones, at 298 K and with r²SCAN's harmonic modes. HSE06's were 2.5% off (0.05 eV for each F; a root mean square), within our bar of 0.2 eV, r²SCAN's and DD-PBE0's 3%, and HISS's 6%. In crystalline In₂O₃ and ZnO, r²SCAN's search found no form that traps further electrons. That agrees with measured films of In₂O₃ and (Mg,Zn)O, in which F is a shallow donor, though most of their F gives no carrier. HSE06's gap of amorphous InGaZnO₄ is 21% under measured ones, and DD-PBE0's and HISS's are 8 to 9% over.", "cell": {"atoms": "In12 Ga36 Zn24 O96", "side_Å": 12.89, "film's_density_g/cm³": 5.48}, "site": "cell 5, site 123 (InGa2), an O that was chosen at random, apart from its cell's others", "that_O_in_the_perfect_film": {"its_metals_(and_how_many_O_each_has)": "Ga at 1.86 Å (4 O), Ga at 1.89 Å (5 O), In at 2.19 Å (5 O)", "Bader_charge_e": -1.33, "electron's_potential_energy_over_the_mean_at_O_eV": -0.1, "atoms_within_3.5_Å_of_it_xyz": "O 0.00 0.00 0.00; Ga -0.86 1.47 -0.76; Ga -0.02 -1.82 -0.50; In -1.33 -0.09 1.73; O -1.76 1.81 0.80; O -1.00 -2.19 1.15; Ga 2.57 -0.63 0.57; O 1.61 -2.22 0.64; O 1.19 -1.71 -1.94; O -1.96 0.78 -2.09; O 2.23 0.63 1.88; O -1.57 -2.12 -1.54; O 0.19 2.75 -1.47; Ga -2.81 -0.76 -1.51; Zn 2.00 -0.13 -2.67; O 3.20 0.23 -0.95; O -0.14 0.31 3.39"}, "cell's_gap_eV": {"r²SCAN": 1.63, "HSE06": 2.81, "DD-PBE0": 3.96, "HISS": 3.77, "HSE06, relaxed": 2.85}, "calculated_static_permittivity_in_the_correction": 11.3, "charges": [{"charge": "+1", "starting_structures": "26", "it_is": "a fluoride ion", "its_anions": [{"atom": "F", "its_metals_(and_how_many_O_each_has)": "Ga at 1.93 Å (4 O), In at 2.20 Å (5 O)", "Bader_charge_e": -0.79}], "from_the_chosen_site_Å": 0.04, "film's_change": {"furthest_move": "Ga by 1.17 Å", "move_over_0.5_Å": "1 Ga and 1 O", "bonds_broken": "1 In–O", "bonds_made": "1 Ga–O"}, "atoms_within_3.5_Å_xyz": "F 0.00 0.00 0.00; Ga 0.00 -1.88 -0.44; In -1.49 0.05 1.61; O -1.11 -2.06 1.14; Ga 2.58 -0.66 0.72; O -1.87 1.95 0.60; O 1.28 -1.75 -1.81; O 1.57 -2.23 0.75; O -1.48 -1.97 -1.59; Ga -1.51 2.32 -1.18; O 2.20 0.56 2.05; O -2.03 0.91 -2.25; Ga -2.74 -0.63 -1.55; O 0.18 2.86 -1.47; Zn 2.02 -0.16 -2.58; O 3.19 0.19 -0.82; O -0.29 0.47 3.30", "its_own_atoms'_wavenumbers_cm⁻¹": [403, 317, 171], "formation_energy_eV": {"r²SCAN": -0.6, "HSE06": -0.26, "DD-PBE0": 0.22, "HISS": 0.19, "HSE06, relaxed": -0.25}, "of_which_the_images'_correction_in_r²SCAN_eV": 0.08, "to_add_for_a_free_energy_eV": {"against": "1 bar of F₂ and 0.2 bar of O₂", "100 °C": -0.07}}, {"charge": "−1", "starting_structures": "48, of which 26 shared their charge with a band, or had no bond to hold it", "it_is": "a fluoride ion, with two electrons trapped near it", "its_anions": [{"atom": "F", "its_metals_(and_how_many_O_each_has)": "Ga at 1.94 Å (4 O), Ga at 2.25 Å (4 O), In at 2.64 Å (3 O)", "Bader_charge_e": -0.81}], "trapped_electrons": {"of_the_highest_filled_level": "In with 3 O has 32% (and gains 0.90 e), Ga with 5 O has 6% (and gains 0.15 e)", "closest_of_those_metals": "In–Ga at 2.98 Å, against 5.70 in the perfect film"}, "from_the_chosen_site_Å": 0.38, "film's_change": {"furthest_move": "In by 2.63 Å", "move_over_0.5_Å": "1 In, 1 Ga, 7 O and 2 Zn", "bonds_broken": "4 In–O, 1 Ga–O and 1 Zn–O", "bonds_made": "1 In–O, 2 Ga–O and 3 Zn–O"}, "atoms_within_3.5_Å_xyz": "F 0.00 0.00 0.00; Ga -0.39 -1.83 -0.50; Ga 2.10 -0.60 0.55; In -0.19 2.15 1.51; O 1.28 -2.25 0.62; O 0.90 -1.74 -1.90; O 1.84 0.58 1.96; O -1.27 -2.50 0.96; O 2.79 0.23 -0.99; O -1.82 -1.72 -1.72; Zn 1.59 -0.14 -2.69; O -2.15 2.35 0.39; O -0.16 3.04 -1.63; O -0.51 1.01 3.31", "its_own_atoms'_wavenumbers_cm⁻¹": [370, 215, 187], "trapped_electrons'_Kohn–Sham_level_from_the_conduction_edge_eV": {"r²SCAN": -0.34, "HSE06": -0.92, "DD-PBE0": -1.87, "HISS": -1.34, "HSE06, relaxed": -1.0}, "formation_energy_eV": {"r²SCAN": 0.61, "HSE06": 0.27, "DD-PBE0": -0.22, "HISS": 0.0, "HSE06, relaxed": 0.25}, "of_which_the_images'_correction_in_r²SCAN_eV": 0.14, "to_add_for_a_free_energy_eV": {"against": "1 bar of F₂ and 0.2 bar of O₂"}}], "between_the_charges'_forms_in_r²SCAN_Å": {"+1 and −1": 0.4}, "levels_from_the_conduction_edge_eV": {"(+1/−1)": {"r²SCAN": 0.61, "HSE06": 0.27, "DD-PBE0": -0.22, "HISS": -0.09, "HSE06, relaxed": 0.25}}, "stablest_of_these_charges_at_the_conduction_edge,_before_any_hop": {"r²SCAN": "+1", "HSE06": "+1", "DD-PBE0": "−1", "HISS": "−1", "HSE06, relaxed": "+1"}, "those_methods_agree_on_it": false, "formation_energy_of_this_site's_bare_vacancy,_before_any_settling_elsewhere,_by_charge_eV": {"+2": {"r²SCAN": 4.59, "HSE06": 4.95, "DD-PBE0": 6.0, "HISS": 6.17, "HSE06, relaxed": 5.01}, "0": {"r²SCAN": 4.28, "HSE06": 4.03, "DD-PBE0": 4.09, "HISS": 4.4, "HSE06, relaxed": 4.02}}, "energy_of_filling_it_from_½F₂,_with_electrons_at_the_conduction_edge_eV": {"from charge 0 to +1": {"r²SCAN": -4.89, "HSE06": -4.29, "DD-PBE0": -3.87, "HISS": -4.21, "HSE06, relaxed": -4.27}, "from charge +2 to +1": {"r²SCAN": -5.2, "HSE06": -5.22, "DD-PBE0": -5.78, "HISS": -5.98, "HSE06, relaxed": -5.26}}, "if_it_parts_into_that_vacancy_and_a_distant_ion": {"added_ions_compared_in_this_cell": 2, "formation_energy_of_the_lowest_at_−1_eV": {"r²SCAN": -3.44, "HSE06": -3.45, "DD-PBE0": -4.04, "HISS": -4.2, "HSE06, relaxed": -3.49}, "its_sum_with_the_neutral_vacancy's_eV": {"r²SCAN": 0.85, "HSE06": 0.57, "DD-PBE0": 0.05, "HISS": 0.2, "HSE06, relaxed": 0.53}, "that_sum_over_the_searched_form_at_−1_eV": {"r²SCAN": 0.24, "HSE06": 0.3, "DD-PBE0": 0.27, "HISS": 0.19, "HSE06, relaxed": 0.29}, "level_(+1/−1)_with_that_sum,_from_the_conduction_edge_eV": {"r²SCAN": 0.73, "HSE06": 0.42, "DD-PBE0": -0.09, "HISS": 0.0, "HSE06, relaxed": 0.39}}, "notes": ["At charge +1, this is the form into which it settled while its hops were searched, 0.04 eV under the first search's lowest in r²SCAN. ", "At charge −1, in r²SCAN, the highest filled level lies within 0.55 eV of the conduction edge, so in a larger cell the band may take its electrons.", "At charge −1, the film doesn't go back once the defect is undone, but in r²SCAN stays 0.82 eV over where it began.", "In r²SCAN, HSE06 and relaxed HSE06 it's a shallow donor here, unless the ion can leave its site behind, and this form at −1 is at most metastable."], "note_on_the_runs": "A run of rough relaxations has up to four, with the time of all and the steps of the longest.", "run_times": ["rough r²SCAN relaxations of a search, in our DFT code, 43 runs (168 atoms): 100 to 2,280 s each on 4 vCPUs (AMD EPYC, AMD EPYC 9755, Intel Xeon).", "relaxations with a learned potential, and not DFT (168 atoms): 7 s on one shared H100.", "r²SCAN relaxation and single point, in our DFT code, 5 runs (168 atoms): 149 to 777 s each on 8 vCPUs (AMD EPYC, Intel Xeon).", "single points in HSE06, DD-PBE0, HISS, with the search for lower states, in our DFT code, 3 runs (168 atoms): 41 to 51 s each on one H100.", "HSE06 relaxation and single point, in our DFT code, 3 runs (168 atoms): 25 to 28 s each on one H100.", "r²SCAN force constants by finite differences, in our DFT code, 4 runs (168 atoms): 137 to 363 s each on 8 vCPUs (AMD EPYC, Intel Xeon).", "the molecule F₂ in each method, with its modes, in our DFT code (2 atoms): 341 s on 8 vCPUs (Intel Xeon).", "the molecule O₂ in each method, in our DFT code (2 atoms): 68 s on one H200.", "rough r²SCAN relaxations of a search, in our DFT code (168 atoms): 69 s on 8 vCPUs (AMD EPYC).", "single points in HSE06, DD-PBE0, HISS, with the search for lower states, in our DFT code (168 atoms): 50 s on one H200.", "HSE06 relaxation and single point, in our DFT code (168 atoms): 25 s on one H200.", "single points in r²SCAN, HSE06, DD-PBE0, HISS, with the search for lower states, in our DFT code (168 atoms): 118 s on one H200.", "single points in HSE06, with the search for lower states, in our DFT code (168 atoms): 45 s on one H100."]}